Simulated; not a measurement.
{"formula": "C7H5Br2O2Re", "space_group": "P2_1/m", "property": "refractive index and optical absorption", "method": {"name": "r²SCAN+rVV10 by independent particles, moved to HSE06's gap, without excitons, local fields, phonons or spin–orbit coupling", "program": "dft", "known_error": "In our tests on three crystals of molecules or rare-gas atoms the refractive index was 6 to 9% too high, partly because their relaxed cells are denser than the measured ones."}, "notes": ["If p, d or f levels of Re form a band edge, spin–orbit coupling mixes them, which can brighten a weak or forbidden transition, though not one that parity forbids, and can shrink the spread between polarisations.", "The onsets rest on HSE06's gap, which is too narrow in such crystals, and leave out excitons, which lower a real edge and so take back much of that error, or reverse it. In our two tests, that gap lay 0.3 and 0.4 eV above the measured edge of absorption.", "Coordinates of k are in the reciprocal axes of the conventional cell."], "caution": "The crystal's structure or ground state is in some doubt; see the notes after the results.", "structure": {"cell": {"a": 6.211, "b": 12.187, "c": 6.371, "beta": 108.69}, "sites": [["Re", "2e", 0.0079, 0.25, 0.4667], ["H", "2e", 0.8354, 0.25, 0.8393], ["H", "4f", 0.261, 0.571, 0.4243], ["H", "4f", 0.4238, 0.6398, 0.8479], ["C", "2e", 0.77, 0.25, 0.6605], ["C", "4f", 0.2209, 0.1498, 0.6548], ["C", "4f", 0.2811, 0.6553, 0.4798], ["C", "4f", 0.3733, 0.6923, 0.7041], ["O", "4f", 0.3497, 0.0898, 0.7682], ["Br", "4f", 0.0833, 0.1113, 0.188]], "relaxed_in": "r²SCAN+rVV10", "starting_structure": "a measured one from the Crystallography Open Database"}, "values": {"refractive_index_at_long_wavelengths": 1.97, "electronic_permittivity": 3.9, "refractive_index_at_589_nm": 2.05, "refractive_index_at_589_nm_by_polarisation": {"at 10° from c": 1.98, "at 29° from a": 2.08, "along b": 2.09}, "birefringence_at_long_wavelengths": 0.094, "birefringence_at_589_nm": 0.11, "abbe_number": 15, "onset_of_direct_absorption_at_1_per_μm_eV": 2.93, "onset_above_band_gap_eV": 0.34, "onset_of_direct_absorption_at_10_per_μm_eV": 3.49, "direct_absorption_at_589_nm_per_μm": 0, "efficiency_of_an_ideal_solar_cell_0.5_μm_thick_by_direct_absorption_percent": 4.6}, "ground_state": {"method": "r²SCAN+rVV10", "program": "dft", "energy_above_hull_meV_per_atom": 222, "magnetic_order": "none"}, "notes_on_the_results": {"notes": ["Every transition is moved up by 0.78 eV, which makes the least direct gap 2.87 eV, as in HSE06. The band gap in HSE06 is 2.59 eV, and without phonons nothing is absorbed between the two.", "The transition across r²SCAN+rVV10's least direct gap, at a point near k = (0.04, 0, 0.25), is forbidden or nearly so: its Kane energy 2|p|²/m is under 0.01 eV. The first transition at that point whose mean Kane energy is 1 eV or more lies 2.65 eV higher.", "Some polarisation reaches 1 per μm at 2.88 eV, and at 3.45 eV all of them do, a spread of 0.57 eV. The first polarisation lies along b and the last at 48° from a, 90° apart.", "Up to 10 eV, the mean ε₂, smoothed by 0.1 eV, has 7 peaks, of which the lowest in energy and the most prominent are 1.3 at 3.6 eV, 6.6 at 5.8 eV, 3.6 at 6.7 eV and 4.1 at 7.9 eV.", "Sunlight (AM1.5G) offers 5.2 mA/cm² above the band gap of 2.59 eV, of which a film 500 nm thick on a mirror, with no reflection at its front, absorbs 2.2 by direct transitions. With only the radiative loss of a perfect absorber with that gap, a film's efficiency would be 4.6%.", "The remaining notes are on the crystal's structure and ground state.", "Its volume ends 6% smaller than in the measured structure from which it began. The calculation leaves out thermal and zero-point expansion.", "In our tests on crystals of molecules, so narrow a gap in r²SCAN+rVV10 was typically 25 to 40% narrower than HSE06's."]}, "run_times": {"this_property": ["HSE06 single point with band energies (34 atoms, 18 k-points, bands at 7 k-points): 20 s on 16 vCPUs (AMD EPYC).", "r²SCAN+rVV10 single point with independent-particle optics (34 atoms, 40 k-points, 183 bands, k·p interpolation between the k-points): 37 s on 16 vCPUs (AMD EPYC).", "r²SCAN+rVV10 single point with independent-particle optics (34 atoms, 40 k-points, 1 k-point for the optics, 58 empty bands): 14 s on 16 vCPUs (AMD EPYC).", "Together these used 19 vCPU-minutes."]}}